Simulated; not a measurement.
{"formula": "BaNi2Si", "space_group": "Pmmn", "property": "dilute substitutional solute", "of": {"solute": "P"}, "method": {"name": "r²SCAN supercell, relaxed in a fixed cell and corrected for its strain", "program": "dft", "known_error": "In pure non-magnetic metals, plain r²SCAN missed 22 measured heats of solution by 0.13 eV on average and up to 0.5, 32 changes of volume by 0.6 Å³ and up to 3.8, with transition metals' the worst, and 18 bindings with a vacancy by 0.07 eV and up to 0.2, and all three heats at saturation were 0.3 to 0.7 eV too high; no compound was checked."}, "notes": ["One atom of P took the place of one of Si or Ni or Ba in a supercell of 48 atoms that repeats every 9.7 Å, and the atoms were relaxed in the fixed cell. Each of three unlike sites was calculated."], "caution": "Some of these results are doubtful; see the notes after them.", "structure": {"origin_choice": 2, "cell": {"a": 4.028, "b": 6.523, "c": 6.021}, "sites": [["Ba", "2a", 0.25, 0.25, 0.1199], ["Ni", "4e", 0.25, 0.0653, 0.5939], ["Si", "2b", 0.25, 0.75, 0.4097]], "relaxed_in": "r²SCAN", "starting_structure": "a calculated one from the Open Quantum Materials Database"}, "values": {"replaces": "Si", "heat_of_solution_from_its_element_eV": -2.42, "chemical_potential_of_the_replaced_atom_for_that_heat_from_its_element_eV": -1.82, "heat_of_solution_at_saturation_eV": 0.59, "change_of_volume_Å3_per_solute_atom": -3.0}, "ground_state": {"method": "r²SCAN", "program": "dft", "energy_above_hull_meV_per_atom": 0, "magnetic_order": "none"}, "notes_on_the_results": {"notes": ["Its heat of solution on Si is −2.42 eV, counted from black P (space group Cmce; measured enthalpies usually start from red P or else from white P, which lies higher), so dissolving it gives off heat. That is for the growth of the host that favours the solute most, with a chemical potential, counted from the element at 0 K, of −1.82 eV for Si, in equilibrium with elemental Ni and solid Ba₂Ni₃ from OQMD. The heat would be −0.63 eV on Ni and 0.23 eV on Ba, in the growth that favours each. So those differences needn't be site preferences. The P prefers the site of Si to that of Ni by 2.04 eV where the host is grown poorest in Si, the site of Si to that of Ni by 1.04 eV where it is poorest in Ni, and the site of Si to that of Ni by 1.32 eV where it is poorest in Ba. At saturation the heat on Si is 0.59 eV, with chemical potentials, counted from the elements at 0 K, of −2.93 eV for P and −1.75 eV for Si, in equilibrium with elemental Ni, solid Ni₃Si from the Materials Project and solid Ba₃P₂ from the Materials Project. The higher the heat at saturation, the less dissolves.", "With the P on Si, relaxing moves the nearest atoms: 6 Ni by 0.03 Å inwards. The P ends 0.04 Å off the site, and as nearest neighbours has 6 Ni at 2.29 to 2.32 Å. By the cell's stress and the host's bulk modulus, each atom of P would shrink the crystal by 3.0 Å³, or 15% of a mean atom's volume. This state has no moments, and no run started with one on the solute.", "On Ni the P would change the volume by +2.9 Å³, and has 3 Ni at 2.32 Å and 3 Si at 2.55 Å. On Ba it would change the volume by −2.5 Å³, ends 1.52 Å off the site, and has 2 Ni at 2.26 Å and 1 Si at 2.33 Å.", "No site between the atoms was calculated. Each cell was relaxed again after the P had been pushed 0.3 Å off its place, so that no symmetry could hold it. That lowered the cell's energy by 0.21 eV for the lone P on Ba, and the results above are for that form. A lower form may still have been missed. Zero-point motion and the entropy of vibrations are left out."]}, "run_times": {"this_property": ["Choice of a supercell: 3 s on 16 vCPUs (AMD EPYC).", "r²SCAN single point, 11 runs: from 15 s (8 atoms, 960 k-points) to 3.5 min (48 atoms, 160 k-points) on 16 vCPUs (AMD EPYC), summing to 15 min.", "r²SCAN relaxation in a fixed cell, 10 runs (48 atoms, 18 k-points): from 31 s (4 steps) to 64 s (11 steps) on 16 vCPUs (AMD EPYC), summing to 7.8 min.", "Together these used 6.2 vCPU-hours.", "Its runs, timed or not, include those on the perfect crystal, but not any shared ones behind its elements' energies and its competing phases."]}}